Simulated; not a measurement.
{"formula": "Ca12Al14O33", "space_group": "I-4", "property": "the optical frequencies, with the atoms that move in each", "method": {"name": "lattice dynamics at Γ, starting from the crystal as relaxed in LDA", "program": "our DFT code", "run_in": "LDA", "as_run": ["Our DFT code calculated the vibrations at Γ by perturbation theory in LDA, for the relaxed crystal."], "in_general": "The harmonic frequencies at the zone centre of the primitive cell are calculated in the ground state's own method and magnetic order, for a metal or an insulator. They leave out the longitudinal shift, anharmonicity and the rest of the zone, so they can't show that a crystal is stable. Against 15 or more crystals' measurements, r²SCAN's and HSE06's highest frequency was typically 2 or 3% off, more if soft. Our DFT code gives the force constants, or VASP the forces on displaced atoms, from which our own scripts take them. The scripts impose the crystal's symmetry and the acoustic sum rule, and find the modes.", "caveats": ["The real crystal has an extra oxide ion in a sixth of its cages, at random. This is an ordered model of it."]}, "notes": ["Our DFT code calculated the vibrations at Γ by perturbation theory in LDA, for the relaxed crystal."], "caution": "Some of these results are doubtful; see the notes after them.", "structure": {"cell": {"a": 11.86, "c": 11.759}, "sites": [["Ca", "4e", 0, 0, 0.3209], ["Ca", "4f", 0, 0.5, 0.513], ["Ca", "8g", 0.1129, 0.2474, 0.1231], ["Ca", "8g", 0.1341, 0.7536, 0.6234], ["Al", "2a", 0, 0, 0], ["Al", "2c", 0, 0.5, 0.25], ["Al", "8g", 0.0166, 0.7692, 0.8573], ["Al", "8g", 0.0177, 0.7311, 0.3928], ["Al", "8g", 0.1258, 0.2501, 0.6259], ["O", "2b", 0, 0, 0.5], ["O", "8g", 0.0347, 0.19, 0.7231], ["O", "8g", 0.0362, 0.3096, 0.5262], ["O", "8g", 0.059, 0.5971, 0.3418], ["O", "8g", 0.062, 0.8934, 0.9211], ["O", "8g", 0.0679, 0.319, 0.9374], ["O", "8g", 0.0705, 0.1926, 0.3067], ["O", "8g", 0.1482, 0.7122, 0.8143], ["O", "8g", 0.1539, 0.7792, 0.4291]], "relaxed_in": "LDA", "starting_structure": "a calculated one from the Alexandria database"}, "values": {"lowest_optical_vibration_at_Γ_in_cm⁻¹": -16, "highest_vibration_at_Γ_without_the_longitudinal_shift_in_cm⁻¹": 937}, "notes_on_the_results": {"notes": ["Optical vibrations at Γ in cm⁻¹, each with the element that has the largest share of its kinetic energy: 16i (×2, 81% O), 69 (×2, 74% O), 70 (71% Ca), 102 (46% O), 121 (×2, 51% O), 137 (×2, 50% Ca), 139 (46% O), 143 (43% O), 149 (65% Ca), 152 (×2, 43% O), 156 (43% Ca), 156 (53% Ca), 158 (46% O), 159 (×2, 63% Ca), 162 (42% Ca), 171 (×2, 70% Ca), 174 (62% Ca), 176 (44% Ca), 177 (×2, 45% Ca), 181 (55% Ca), 183 (46% Ca), 185 (52% Ca), 187 (×2, 41% Ca), 188 (49% Ca), 188 (70% Ca), 194 (×2, 60% Ca), 208 (51% O), 210 (×2, 69% Ca), 211 (54% O), 218 (×2, 52% O), 224 (52% Ca), 227 (×2, 47% O), 239 (×2, 48% O), 239 (61% O), 241 (47% O), 242 (55% O), 249 (58% Ca), 251 (66% O), 254 (49% O), 254 (×2, 54% Ca), 263 (63% Ca), 263 (×2, 62% O), 268 (×2, 51% Ca), 269 (49% O), 271 (55% O), 272 (58% O), 275 (×2, 58% O), 277 (63% O), 281 (67% O), 284 (×2, 56% O), 290 (51% O), 295 (56% O), 297 (60% O), 297 (×2, 57% O), 304 (68% O), 310 (×2, 62% O), 313 (75% O), 318 (×2, 64% O), 318 (75% O), 324 (79% O), 334 (89% O), 341 (68% O), 341 (×2, 55% O), 348 (57% O), 350 (×2, 44% O), 353 (46% O), 360 (52% O), 360 (×2, 47% O), 373 (64% O), 380 (×2, 76% O), 384 (80% O), 385 (76% O), 392 (×2, 62% O), 398 (80% O), 405 (69% O), 407 (76% O), 410 (×2, 75% O), 410 (71% O), 417 (×2, 73% O), 423 (73% O), 434 (71% O), 438 (×2, 78% O), 438 (77% O), 442 (82% O), 443 (62% O), 450 (×2, 58% O), 507 (×2, 59% O), 516 (62% O), 518 (73% O), 522 (63% O), 544 (62% O), 563 (70% O), 573 (×2, 63% O), 575 (63% O), 578 (53% Al), 589 (×2, 50% O), 597 (67% O), 608 (×2, 63% Al), 610 (57% Al), 620 (57% Al), 621 (×2, 68% Al), 634 (64% Al), 637 (70% Al), 644 (56% Al), 655 (×2, 63% Al), 770 (72% O), 781 (×2, 58% O), 783 (58% O), 814 (62% O), 816 (×2, 64% O), 827 (74% O), 831 (×2, 73% O), 833 (74% O), 846 (×2, 74% O), 850 (70% O), 857 (58% O), 861 (×2, 72% O), 863 (72% O), 864 (71% O), 879 (80% O), 884 (83% O), 887 (83% O), 888 (×2, 77% O), 895 (83% O), 902 (×2, 79% O), 916 (81% O), 921 (75% O), 933 (×2, 74% O), 937 (73% O). In a polar crystal these are the transverse frequencies.", "The lowest frequency is too near zero to tell whether the crystal would distort, since for such a vibration a real one under 60 cm⁻¹ can't be told from an imaginary one.", "By site, the lowest vibration's kinetic energy is 66% O1 and 11% Ca4.", "With an imaginary vibration, no element's frequency in step with its copies is given, nor the root mean square of all."], "on_the_method": {"caveats": ["The lowest frequency is too near zero to tell whether the crystal would distort, since for such a vibration a real one under 60 cm⁻¹ can't be told from an imaginary one."]}}, "run_times": {"this_calculation": ["Our DFT code, LDA DFPT Γ-point phonons with their ground state (59 atoms, 3×3×3 k-mesh): 3.7 min on 16 vCPUs (AMD EPYC)."]}}